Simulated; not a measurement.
{"formula": "C12H8N2O6S", "space_group": "Pmn2_1", "property": "band gap", "method": {"name": "HSE06, without phonons or spin–orbit coupling, but for the values that name the coupling", "program": "dft", "known_error": ""}, "notes": ["HSE06's band edges were sought on its k-mesh, at points where the ground state's bands lie at or near their edges, and where its own levels pointed to a narrower gap. So a place that symmetry doesn't fix is usually taken from those bands, and is only rough.", "Coordinates of k are in the reciprocal axes of the conventional cell."], "structure": {"cell": {"a": 19.771, "b": 5.859, "c": 5.19}, "sites": [["C", "4b", 0.071, 0.21, 0], ["C", "4b", 0.0959, 0.4245, 0.0667], ["C", "4b", 0.0993, 0.0822, 0.8029], ["C", "4b", 0.1504, 0.5137, 0.9309], ["C", "4b", 0.1534, 0.177, 0.6713], ["C", "4b", 0.1793, 0.3911, 0.7307], ["H", "4b", 0.0729, 0.5209, 0.2217], ["H", "4b", 0.0796, 0.9166, 0.7502], ["H", "4b", 0.1705, 0.679, -0.0171], ["H", "4b", 0.2212, 0.4601, 0.622], ["O", "2a", 0, 0.2035, 0.4199], ["O", "2a", 0, 0.8555, 0.1385], ["O", "4b", 0.1606, 0.8571, 0.4137], ["O", "4b", 0.2264, 0.1419, 0.3269], ["N", "4b", 0.1824, 0.0493, 0.4564], ["S", "2a", 0, 0.1005, 0.1673]], "relaxed_in": "r²SCAN+rVV10", "starting_structure": "a measured one from the Crystallography Open Database"}, "values": {"band_gap_eV": 3.93, "gap_type": "indirect, but nearly direct", "valence_top_at": "near k = (0, 0.5, 0.25)", "conduction_bottom_at": "zone-boundary point k = (0, 0.5, 0.5)", "least_direct_gap_eV": 3.94, "least_direct_gap_at": "zone-boundary point k = (0, 0.5, 0.5)", "band_gap_with_spin_orbit_eV": 3.93}, "ground_state": {"method": "r²SCAN+rVV10", "program": "dft", "energy_above_hull_meV_per_atom": 472, "band_gap_eV": 3.07, "magnetic_order": "none"}, "notes_on_the_results": {"notes": ["Spin–orbit coupling doesn't change the gap in r²SCAN on this structure, and so is taken not to change HSE06's.", "The remaining notes are on the crystal's structure and ground state.", "Its volume ends 7% smaller than in the measured structure from which it began. The calculation leaves out thermal and zero-point expansion."]}, "run_times": {"this_property": ["HSE06 single point with band energies (58 atoms, 12 k-points, bands at 7 k-points): 2.2 min on 16 vCPUs (Intel Xeon).", "r²SCAN single point (58 atoms, 16 k-points): 29 s on 4 vCPUs (Intel Xeon).", "r²SCAN single point (58 atoms, 64 k-points): 14 s on 16 vCPUs (AMD EPYC).", "r²SCAN single point with band energies, 2 runs (58 atoms, 16 k-points): 12 s (bands at 31 k-points) and 13 s (bands at 26 k-points) on 16 vCPUs (AMD EPYC).", "r²SCAN+SOC single point with band energies (58 atoms, 16 k-points, with a search for the band edges over many further k-points): 98 s on 16 vCPUs (AMD EPYC).", "Together these used 73 vCPU-minutes.", "Of these, the runs added for a study of the band edges with spin–orbit coupling (methods run: r²SCAN, r²SCAN+SOC) used 38 vCPU-minutes.", "A calculation may also rest on runs that weren't added for it."]}}